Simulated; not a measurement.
{"formula": "SrS2", "space_group": "Immm", "property": "orbital make-up of the electronic states", "method": {"name": "r²SCAN+rVV10, with Löwdin's projections of the states", "program": "our DFT code", "known_error": "In our tests on 61 crystals, our DFT code and VASP agreed within 0.05 eV on a centre and 1 point on a share nine times in ten, but another choice of orbitals often changes a share by 10 to 60% of itself, and typically moves a centre by 0.1 eV, or by 0.3 for an early metal's d and 0.7 for a metal's p."}, "notes": ["Our DFT code projects the states on free atoms' orbitals, made orthogonal by Löwdin's method, and our own script averages over energy, so counts and shares are approximate.", "A shell's centre is the mean energy of the middle 80% of its filled states, over all its element's atoms, and its marks are the means around their 10% and 90% points. Its count includes its share of the bonds, so a formally empty shell has one too.", "Energies are from the valence-band top, and states are counted down to −17 eV. A shell may have gaps between its marks, so its centre is a mean and needn't be a level. Weight in a distant band can pull a mark far out, and the centre too.", "The shares of the highest filled and the lowest empty state are means over any states that are degenerate with them. Those within 0.3 eV can differ, since a flatter band nearby can outweigh that state.", "The rest of the states lies in shells that aren't named, such as most elements' outer s, or in no orbital, as between the atoms. Most metals' empty p shells aren't projected on, so their neighbours' counts and shares take in part of that weight.", "The empty d shell of Sr is projected on for the shares, and not for the counts.", "The d shell of Sr is wide enough to take in part of the neighbours' states, so its weight in the filled states can be too high."], "caution": "The crystal's structure or ground state is in some doubt; see the notes after the results.", "values": {"filled_shells": {"S 3p": {"electrons_per_atom": 4.8, "centre_eV": -3.09, "lower_mark_eV": -5.9, "upper_mark_eV": -0.9}}, "shares_within_0.3_eV_of_the_valence_band_top_percent": {"S 3p": 95, "Sr 4d": 4, "the rest": 1}, "shares_within_0.3_eV_of_the_conduction_band_bottom_percent": {"S 3p": 63, "Sr 4d": 16, "the rest": 21}, "shares_of_the_highest_filled_state_percent": {"S 3p": 99, "the rest": 1}, "shares_of_the_lowest_empty_state_percent": {"S 3p": 60, "Sr 4d": 19, "the rest": 21}}, "structure": {"cell": {"a": 5.196, "b": 5.313, "c": 5.714}, "sites": [["Sr", "2a", 0, 0, 0], ["S", "4f", 0.2967, 0.5, 0]], "relaxed_in": "r²SCAN+rVV10", "starting_structure": "a calculated one from the Alexandria database"}, "ground_state": {"method": "r²SCAN+rVV10", "program": "our DFT code", "energy_above_hull_meV_per_atom": 76, "magnetic_order": "none"}, "notes_on_the_results": {"notes": ["The remaining notes are on the crystal's structure and ground state.", "Another structure of this formula, a measured one (COD 2107167) in space group I4/mcm, lies 72 meV per atom below the crystal.", "At its size, the gap in r²SCAN+rVV10 is typically 20 to 40% too narrow, by our tests, and can be under half the real one."]}, "run_times": {"this_property": ["Our DFT code, r²SCAN+rVV10 single point with density of states, 2 runs (3 atoms, 8×8×8 k-mesh, 15×15×15 k-mesh for the density of states): 21 to 34 s each on 4 vCPUs (Intel Xeon).", "Of these, the runs added for the analysis of the shells (methods run: r²SCAN+rVV10) used 2.3 vCPU-minutes.", "Of these, the runs added for the analysis of the band edges (methods run: r²SCAN+rVV10) used 84 vCPU-seconds.", "A calculation may also rest on runs that weren't added for it."]}}